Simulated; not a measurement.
{"material": "amorphous Bi₇₀Ta₃₀ oxide", "family": "optical oxide films and glasses", "design": {"base": "Bi", "second": "Ta", "second_percent": 30, "third": null, "third_percent": 0, "fourth": null, "fourth_percent": 0}, "nominal_atomic_percent": {"Bi": 25.0, "O": 64.29, "Ta": 10.71}, "method": "One cell of this glass, which learned potentials quenched from the melt and DFT then relaxed. One cell's values scatter about the glass's. Springs kept the hot anions from pairing. So fast a quench leaves more disorder than a real glass has, and the composition may really crystallise or unmix. VASP then calculated the cells in r²SCAN+rVV10 at one k-point, without spin. A cell counts as relaxed if no force is over 0.15 eV/Å. A learned potential proposes how the ions follow a strain or a field, and directions in which it slides are pinned. That can leave one cell's modulus a fifth too high. The moduli are Voigt's averages, an upper bound. Neighbours are counted within 1.32 times the cation's usual distance to its three nearest anions, and their means are over the cations. The mean bond length averages each kind of bond's median. The formation energy is from the elements' crystals and molecules, whose runs had their own cutoff and k-meshes, with no correction. The electrons' responses are plain r²SCAN's. The spectrum is of independent electrons on a finer mesh, with the empty bands raised by HSE06's shift. Tauc's line is fitted where α is 30,000 to 200,000 per cm, and no gap is given where it ends well below the cells' lowest transitions. The index is at 633 nm, from ε∞ in a finite field, with that spectrum's dispersion.", "check_against_measurements": {"summary": "Against measurements on dense films and bulk glasses of oxides and oxynitrides, this method's mean error, and its root-mean-square error in a change, were: density 1% low and 5% (45 cases); Young's modulus 18% low and 21% (29 cases); index 1% high and 3% (34 cases); dielectric constant κ 3% low and 37% (76 cases); Tauc gap 13% low and 23% (31 cases, and 1 with no value). Over amorphous materials of all sorts, they were 1% high and 2% for 50 bond lengths, and 1% high and 13% for 53 coordination numbers. No formation energy or thermal conductivity was compared.", "properties": {"density": {"bar": "met", "least_change_taken_as_resolved": "12%"}, "Young's modulus": {"bar": "missed, with an error in a change of 21% (23% among films), against a bar of 11% and 64% for predicting no change", "least_change_taken_as_resolved": "26%"}, "refractive index": {"bar": "missed, with an error in a change of 4.1% among films, against a bar of 3.5% and 19% for predicting no change", "least_change_taken_as_resolved": "7%"}, "dielectric constant κ": {"bar": "missed, with an error in a change of 37% (45% among films), against a bar of 15% and 90% for predicting no change", "least_change_taken_as_resolved": "57%"}, "Tauc gap": {"bar": "missed, with an error in a change of 23%, against a bar of 9% and 39% for predicting no change", "least_change_taken_as_resolved": "26%"}, "mean bond length": {"bar": "missed, with an error in a change of 2.7% among films, against a bar of 2% and 22% for predicting no change", "least_change_taken_as_resolved": "4%"}, "mean coordination number": {"bar": "missed, with an error in a change of 13% (15% among films), against a bar of 10% and 69% for predicting no change", "least_change_taken_as_resolved": "17%"}}}, "atoms_in_the_cell": {"Bi": 25, "O": 65, "Ta": 11}, "density_g_per_cm3": 8.503, "youngs_modulus_gpa": 55.957, "mean_coordination": 5.611, "mean_bond_length_angstrom": 2.223, "formation_energy_ev_per_atom": -1.996, "bulk_modulus_gpa": 46.333, "shear_modulus_gpa": 21.543, "failures": [], "structure_from_the_learned_potential": {"cubic_cell_side_angstrom": 11.941, "positions_angstrom": {"Bi": [[10.743, 6.695, 4.025], [5.953, 8.518, 5.958], [9.76, 7.283, 10.601], [5.349, 5.38, 11.247], [2.808, 10.071, 4.665], [2.615, 2.741, 9.694], [7.948, 2.013, 6.4], [1.552, 6.092, 9.837], [4.825, 7.087, 2.617], [4.453, 11.443, 8.27], [9.288, 1.784, 0.028], [10.746, 2.042, 8.712], [3.077, 3.637, 1.438], [0.255, 4.265, 6.796], [1.698, 7.167, 1.458], [10.946, 10.719, 5.506], [1.473, 10.336, 10.359], [0.502, 8.405, 7.53], [4.291, 3.424, 5.114], [9.479, 10.777, 8.687], [8.018, 8.9, 2.486], [9.052, 7.606, 7.204], [6.727, 2.494, 2.64], [4.255, 10.723, 0.911], [11.682, 4.211, 0.472]], "O": [[6.155, 0.655, 6.616], [4.784, 5.51, 4.614], [0.397, 1.952, 6.932], [1.296, 8.325, 9.653], [11.686, 2.175, 2.449], [10.846, 7.494, 6.117], [6.579, 3.581, 5.058], [5.777, 1.266, 1.08], [3.741, 5.634, 0.993], [4.768, 0.93, 10.178], [8.38, 5.589, 11.281], [9.739, 9.103, 1.105], [1.784, 7.888, 5.654], [7.53, 7.208, 1.322], [1.104, 3.978, 8.746], [10.325, 0.617, 4.722], [6.096, 10.099, 0.095], [9.001, 1.107, 2.159], [0.14, 8.109, 2.656], [4.097, 11.729, 3.948], [2.379, 4.848, 5.559], [7.894, 8.466, 10.184], [6.558, 6.018, 6.581], [4.049, 5.235, 9.562], [1.612, 3.496, 11.454], [9.28, 5.992, 8.899], [6.78, 0.833, 3.997], [2.341, 10.701, 8.314], [7.624, 0.994, 11.043], [4.329, 8.165, 4.657], [5.657, 9.656, 8.872], [7.623, 3.503, 7.879], [3.453, 10.222, 10.979], [11.643, 10.786, 3.334], [1.215, 11.212, 5.79], [11.388, 11.312, 7.808], [6.839, 7.373, 4.239], [6.632, 10.092, 4.658], [0.631, 6.346, 7.947], [4.759, 3.857, 7.288], [9.462, 3.298, 10.167], [0.965, 5.168, 1.816], [0.777, 9.425, 0.44], [11.047, 11.603, 1.12], [3.984, 6.772, 7.054], [8.869, 9.92, 6.927], [4.392, 10.38, 6.188], [8.913, 5.563, 4.993], [1.372, 1.025, 9.343], [6.703, 3.486, 10.45], [3.098, 1.101, 7.08], [10.38, 8.464, 8.703], [9.977, 5.713, 1.857], [4.662, 3.181, 2.92], [6.575, 5.76, 9.198], [7.12, 5.049, 2.802], [2.749, 6.704, 3.306], [8.257, 3.461, 0.919], [3.818, 8.897, 1.889], [4.453, 3.239, 11.742], [9.038, 0.906, 7.949], [9.516, 8.357, 3.826], [10.273, 3.624, 7.484], [5.055, 7.554, 10.94], [11.719, 5.929, 11.101]], "Ta": [[5.691, 11.674, 4.972], [7.088, 5.476, 4.776], [3.057, 6.564, 5.288], [5.913, 1.878, 11.244], [8.134, 4.435, 9.395], [10.721, 0.709, 2.794], [11.39, 9.751, 1.672], [8.286, 5.405, 1.275], [6.144, 8.953, 10.521], [1.439, 0.414, 7.43], [5.144, 5.503, 7.92]]}}, "structure_relaxed_by_dft": {"cubic_cell_side_angstrom": 11.725, "positions_angstrom": {"Bi": [[10.483, 6.565, 3.833], [5.943, 8.466, 5.993], [9.617, 7.071, 10.513], [5.418, 5.443, 10.997], [2.874, 9.739, 4.398], [2.717, 2.837, 9.521], [8.081, 2.222, 6.156], [1.618, 6.207, 9.75], [4.554, 7.146, 2.6], [4.684, 11.682, 7.881], [8.858, 1.347, 11.684], [10.612, 1.491, 8.542], [2.944, 3.987, 1.548], [0.094, 4.466, 6.96], [1.539, 7.407, 1.372], [10.449, 11.054, 5.602], [1.788, 10.441, 10.022], [0.388, 8.451, 7.312], [3.949, 2.939, 5.225], [8.335, 10.023, 8.747], [7.745, 8.72, 2.591], [8.9, 6.936, 7.039], [6.593, 2.2, 2.722], [4.149, 10.883, 1.258], [11.507, 3.921, 0.514]], "O": [[6.323, 0.714, 6.374], [4.544, 5.499, 4.264], [0.3, 2.071, 6.955], [1.388, 8.457, 9.304], [0.237, 2.478, 2.304], [10.787, 6.993, 5.941], [6.203, 3.505, 4.908], [5.582, 0.982, 1.163], [3.645, 5.849, 0.782], [4.396, 1.218, 10.129], [8.36, 5.171, 11.02], [9.448, 9.372, 1.062], [1.937, 7.924, 5.732], [7.978, 6.846, 1.383], [1.015, 4.128, 8.867], [10.364, 1.25, 4.692], [5.749, 9.646, 0.613], [9.122, 1.765, 2.217], [11.725, 8.26, 2.618], [4.71, 10.589, 3.307], [1.858, 4.864, 5.613], [7.478, 8.652, 10.222], [6.463, 5.937, 6.315], [4.204, 5.031, 9.325], [1.878, 3.346, 11.51], [9.469, 5.637, 8.834], [7.402, 0.494, 3.82], [2.545, 10.716, 7.914], [7.127, 0.647, 10.638], [4.191, 8.073, 4.614], [5.992, 10.09, 8.714], [7.085, 3.664, 7.554], [3.876, 10.143, 10.481], [11.076, 10.9, 3.332], [0.934, 11.227, 5.515], [11.471, 11.22, 7.791], [6.617, 7.239, 3.996], [6.883, 9.833, 4.656], [0.661, 6.429, 7.894], [4.501, 3.362, 7.25], [9.217, 2.831, 10.17], [1.002, 5.122, 1.667], [0.684, 9.521, 0.329], [11.005, 0.116, 1.076], [4.019, 6.158, 6.866], [8.007, 8.985, 6.968], [4.586, 10.449, 5.975], [8.625, 5.317, 4.648], [1.512, 1.1, 9.088], [6.528, 3.333, 10.002], [3.051, 1.262, 6.422], [9.958, 8.264, 8.574], [9.776, 4.729, 1.861], [4.8, 1.318, 4.027], [6.749, 5.665, 8.969], [6.687, 4.777, 2.533], [2.5, 6.602, 3.268], [7.485, 2.983, 0.664], [3.083, 8.939, 2.125], [4.644, 3.414, 0.164], [9.091, 0.584, 7.232], [9.273, 8.234, 3.916], [9.51, 3.291, 7.699], [4.822, 7.522, 10.418], [11.535, 6.061, 10.976]], "Ta": [[5.887, 11.51, 4.692], [6.759, 5.327, 4.478], [2.959, 6.354, 5.259], [5.766, 1.966, 11.121], [8.216, 4.109, 9.121], [10.769, 1.141, 2.782], [11.099, 9.921, 1.612], [8.097, 4.979, 1.189], [5.594, 9.16, 10.475], [1.463, 0.451, 7.095], [5.389, 4.981, 7.718]]}}, "run_times": ["melt and quench on the learned potential PET-MAD-S 1.6 (with VASP's single points, to correct its pressure), 6 runs (100 to 101 atoms): 7,350 to 7,962 s each on 4 vCPUs (AMD EPYC, Intel Xeon).", "r²SCAN+rVV10 relaxation in VASP, 6 runs (100 to 101 atoms): 484 to 4,359 s each on 16 vCPUs (AMD EPYC, Intel Xeon).", "r²SCAN response to a field in VASP, 4 runs (100 to 101 atoms): 1,582 to 4,000 s each on 16 vCPUs (AMD EPYC, Intel Xeon).", "r²SCAN+rVV10 force constants in VASP, 3 runs (101 atoms): 661 to 796 s each on 16 vCPUs (AMD EPYC).", "r²SCAN+rVV10 elastic constants in VASP, 6 runs (100 to 101 atoms): 913 to 1,856 s each on 16 vCPUs (AMD EPYC).", "HSE06 levels in VASP, 4 runs (100 to 101 atoms): 198 to 584 s each on 16 vCPUs (AMD EPYC, Intel Xeon).", "r²SCAN optical spectrum in VASP, 4 runs (100 to 101 atoms): 570 to 1,691 s each on 16 vCPUs (AMD EPYC, Intel Xeon).", "a step, with no result, 3 runs: 2,202 to 5,342 s each on 16 vCPUs (AMD EPYC, Intel Xeon)."]}